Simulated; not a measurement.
{"formula": "WN", "space_group": "Pnma", "property": "Bader charges", "method": {"name": "r²SCAN, with Bader's analysis of the density", "program": "our DFT code", "known_error": "In our tests on over 100 crystals, our DFT code's and VASP's mean charges of an element differed by 0.01 e in the median, and by about 0.3 e at most, in perchlorates, where our DFT code's match a calculation with all the electrons."}, "notes": ["A Bader charge is not an oxidation state: in a salt it's usually smaller, and in an alloy it also counts how the atoms share the space.", "Our own script averages the atoms' charges, and gives any maximum of the density on a bond between two like atoms of a non-metal or metalloid to those atoms.", "Electrons between the atoms, as in an electride, count as an atom's unless the density has a maximum there.", "The values leave out spin–orbit coupling."], "values": {"mean_charges_e": {"W": 1.56, "N": -1.56}, "mean_basin_volumes_Å3": {"W": 11.1, "N": 9.2}}, "structure": {"cell": {"a": 5.71, "b": 2.851, "c": 4.993}, "sites": [["W", "4c", -0.0026, 0.25, 0.2249], ["N", "4c", 0.2693, 0.25, 0.9176]], "relaxed_in": "r²SCAN", "starting_structure": "a calculated one from the Open Quantum Materials Database"}, "ground_state": {"method": "r²SCAN", "program": "our DFT code", "energy_above_hull_meV_per_atom": 215, "magnetic_order": "none"}, "notes_on_the_results": {"notes": ["The remaining notes are on the crystal's structure and ground state.", "The crystal lies 215 meV per atom above another structure of this formula, one from OQMD in space group Pm-3m."]}, "run_times": {"this_property": ["Our DFT code, r²SCAN single point with Bader charges (8 atoms, 1,008 k-points): 34 s on 4 vCPUs (Intel Xeon)."]}}